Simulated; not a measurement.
{"formula": "FrGdSe2", "space_group": "R-3m", "property": "refractive index and optical absorption", "method": {"name": "r²SCAN+rVV10 by independent particles, moved to HSE06's gap, without excitons, local fields, phonons or spin–orbit coupling", "program": "dft", "known_error": "We have no test on magnets, and in our tests on 54 other crystals with direct gaps over 1.2 eV, it missed the refractive index measured below the gap by 3% on average."}, "notes": ["In a magnet one shift for all transitions is crude, and those within an ion's own shell, which colour many such crystals, are missing. r²SCAN+rVV10 misplaces the f levels of Gd, so the transitions from or to them are unreliable.", "Spin–orbit coupling, which is left out, narrows the band gap by an estimated 0.14 eV, and may move the onsets by as much.", "The onsets share the error of HSE06's gap. In our tests on 150 semiconductors to which it gave 1 to 4 eV, HSE06 missed the measured gap by 0.3 eV on average, and was up to about 1 eV too narrow in ionic ones.", "The remaining notes are on the crystal's structure and ground state.", "Nearly all the compounds of Fr from which the hull is built are copies of like elements' compounds, so a missing competing phase is likelier than usual.", "The gap in r²SCAN+rVV10 is typically 20 to 30% too narrow, by our tests.", "With spin–orbit coupling a gap in r²SCAN+rVV10 is usually too narrow, so it needn't be nearer the real one than the gap without.", "r²SCAN+rVV10 can choose the wrong magnetic order, or give one to a crystal that really has none."], "caution": "Some of these results are doubtful; see the notes after them.", "values": {"refractive_index_at_long_wavelengths": 2.33, "electronic_permittivity": 5.41, "refractive_index_at_589_nm": 2.49, "refractive_index_at_589_nm_by_polarisation": {"across c": 2.52, "along c": 2.43}, "birefringence_at_long_wavelengths": 0.061, "birefringence_at_589_nm": 0.086, "abbe_number": null, "onset_of_direct_absorption_at_1_per_μm_eV": 3.1, "onset_above_band_gap_eV": 0.5, "onset_of_direct_absorption_at_10_per_μm_eV": 3.24, "direct_absorption_at_589_nm_per_μm": 0, "efficiency_of_an_ideal_solar_cell_0.5_μm_thick_by_direct_absorption_percent": 4.3}, "structure": {"cell": {"a": 4.267, "c": 25.436}, "sites": [["Fr", "3a", 0, 0, 0], ["Gd", "3b", 0, 0, 0.5], ["Se", "6c", 0, 0, 0.228]], "relaxed_in": "r²SCAN+rVV10", "starting_structure": "a guess, made by putting other elements into another crystal's structure, with its cell estimated from like compounds, by learned potentials and a fit to DFT's volumes"}, "ground_state": {"method": "r²SCAN+rVV10", "program": "dft", "energy_above_hull_meV_per_atom": 0, "magnetic_order": "antiferromagnetic"}, "notes_on_the_results": {"notes": ["Every transition is moved up by 0.46 eV, which makes the least direct gap 2.69 eV, as in HSE06. The band gap in HSE06 is 2.60 eV, and without phonons nothing is absorbed between the two.", "The transition across r²SCAN+rVV10's least direct gap is weak: its Kane energy 2|p|²/m is 0.17 eV, as a mean over polarisations (0.25 across c and 0.01 along c). That is summed over the 2 transitions within about 0.03 eV of the lowest. The first transition at that point whose mean Kane energy is 1 eV or more lies 0.47 eV higher.", "Direct absorption that is under 1 per μm, but can still matter in a thick piece, begins at the least direct gap of 2.69 eV.", "Some polarisation reaches 1 per μm at 2.89 eV, and at 3.17 eV all of them do, a spread of 0.27 eV. By axis, it is first reached at 3.07 eV across c and 3.13 eV along c.", "Up to 10 eV, the mean ε₂, smoothed by 0.1 eV, has peaks of 6.1 at 4.1 eV and 8.1 at 7.0 eV.", "The mean index rises by 0.1590 from 656 to 486 nm, for an Abbe number of 9.4, which doesn't count, since the crystal absorbs at or near those wavelengths.", "Sunlight (AM1.5G) offers 5.0 mA/cm² above the band gap of 2.60 eV, of which a film 500 nm thick on a mirror, with no reflection at its front, absorbs 2.1 by direct transitions. With only the radiative loss of a perfect absorber with that gap, a film's efficiency would be 4.3%.", "The order of its spins splits polarisations that the given structure makes alike, so the spread of the onsets is unsure, and the birefringence may owe something to that order."]}, "run_times": {"this_property": ["HSE06 single point with band energies (8 atoms, 30 k-points, bands at 4 k-points, spin-polarised): 41 s on 32 vCPUs (Intel Xeon).", "PBEsol+U single point (8 atoms, 10 k-points, spin-polarised): 11 s on 4 vCPUs (Intel Xeon).", "HSE06 single point (8 atoms, 30 k-points, spin-polarised): 40 s on 16 vCPUs (Intel Xeon).", "r²SCAN+rVV10 single point with independent-particle optics, 2 runs (8 atoms, 196 k-points, spin-polarised): 57 s (1 k-point for the optics, 41 empty bands) and 16 min (71 empty bands, k·p interpolation between the k-points) on 16 vCPUs (Intel Xeon).", "Together these used 5.0 vCPU-hours."]}}